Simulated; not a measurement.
{"formula": "Ag2Sb3S6", "space_group": "C2/m", "property": "electric field gradients and quadrupole couplings", "method": {"name": "r²SCAN", "program": "dft", "known_error": "In our tests on 74 crystals, 83 quadrupole couplings of various elements lay typically 10% from the measured ones, and within 25% four times in five, though small ones can be far off."}, "notes": ["The gradients are for atoms at rest. Vzz is the tensor's principal value of largest size. A coupling is the size of eQVzz/h, for the isotope's tabulated quadrupole moment Q (Stone, IAEA, INDC(NDS)-0833, 2021). A site's number counts its element's sites in the structure's order.", "Spin–orbit coupling is left out, which can move the gradients at and beside Sb. In our tests it moved some heavy elements' by next to nothing, and Bi's in Bi₂Se₃ by over half."], "caution": "Some of these results are doubtful; see the notes after them.", "values": {"sites": {"Ag": {"Vzz_1e21_V_per_m2": 2.02, "asymmetry": 0.22}, "Sb1": {"Vzz_1e21_V_per_m2": -2.39, "asymmetry": 0.91, "Vzz_axis": "towards a neighbouring S", "isotope": "121Sb", "quadrupole_coupling_size_MHz": 31.4, "highest_NQR_line_MHz": 8.42}, "Sb2": {"Vzz_1e21_V_per_m2": 2.52, "asymmetry": 0.8, "Vzz_axis": "at 70° to its shortest bond (to S)", "isotope": "121Sb", "quadrupole_coupling_size_MHz": 33.1, "highest_NQR_line_MHz": 9.05}, "S1": {"Vzz_1e21_V_per_m2": -2.8, "asymmetry": 0.0, "isotope": "33S", "quadrupole_coupling_size_MHz": 4.7, "highest_NQR_line_MHz": 2.35}, "S2": {"Vzz_1e21_V_per_m2": -1.54, "asymmetry": 0.76, "isotope": "33S", "quadrupole_coupling_size_MHz": 2.58, "highest_NQR_line_MHz": 1.41}}}, "structure": {"cell": {"a": 6.756, "b": 11.641, "c": 6.748, "beta": 110.88}, "sites": [["Ag", "4g", 0, 0.1657, 0], ["Sb", "2c", 0, 0, 0.5], ["Sb", "4h", 0, 0.3325, 0.5], ["S", "4i", 0.2342, 0, 0.2455], ["S", "8j", 0.2497, 0.1718, 0.7449]], "relaxed_in": "r²SCAN", "starting_structure": "a calculated one from the Alexandria database"}, "ground_state": {"method": "r²SCAN", "program": "dft", "energy_above_hull_meV_per_atom": 63, "magnetic_order": "none"}, "notes_on_the_results": {"notes": ["By Löwdin's projections, Sb1's p orbital along the axis of Vzz holds 0.78 electrons, and the two across it 0.77 each on average; Sb2's p orbital along the axis of Vzz holds 0.76 electrons, and the two across it 0.78 each on average. These counts move charge from anions to cations, so they compare only between sites with like neighbours, and to about 0.03 electron. In our tests an imbalance of under 0.2 electron followed the gradient poorly.", "At Ag, S1 and S2, a coarser mesh of k-points may change the gradient by up to a quarter, or by 0.04 × 10²¹ V/m² where it is small.", "Where the asymmetry is near 1, Vzz's sign and axis say little."]}, "run_times": {"this_property": ["r²SCAN single point with electric field gradients, 2 runs (11 atoms): 11 s (360 k-points) and 18 s (768 k-points) on 16 vCPUs (AMD EPYC).", "r²SCAN single point (11 atoms, 360 k-points): 17 s on 16 vCPUs (AMD EPYC).", "Together these used 12 vCPU-minutes."]}}